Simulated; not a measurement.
{"film": "amorphous Ga–Zn oxide (Ga:Zn = 1:2)", "defect": "an oxygen vacancy", "series": "Oxygen vacancies in amorphous Ga–Zn oxide (Ga:Zn = 1:2), from site to site", "method": "Plane-wave PAW DFT in our DFT code, at the one k-point (¼, ¼, ¼) and at the film's own fixed lattice. r²SCAN found the structures, with the middle of a smooth cutoff at 330 eV in the searches and then at 540 eV. HSE06, DD-PBE0 and HISS are single points at those structures, at 510 eV. DD-PBE0 has 1/ε∞ = 0.302 of exact exchange, by the film's calculated ε∞, and HISS is a double range-separated hybrid. An even number of electrons was relaxed without spin, and then tested for a lower magnetic state in r²SCAN, but in the hybrids only at saddles with a narrow gap. \"HSE06, relaxed\" is no single point, but has each structure converged again in HSE06. At each charge DFT relaxed starting structures about the site, and for a full shell that stayed there a learned potential proposed more. The lowest form at the site was taken, which needn't be the lowest in the cell. Where hops were searched, it then settled, step by step, into any lower minimum that it reaches with its electrons kept, either over less than 0.2 eV or, if that minimum is no hop away, by a way no higher than its lowest hop. Values are for the settled form unless they say otherwise. A vacancy lies at that O site of the perfect film which is left over when all O are matched to those by the least movement, so it can move while trapped electrons stay on some of the same metals. An ionised one often settles at another site, and its main level then includes that move. Annealing, which wasn't done, would let an ionised one find lower sites and the glass close up further about it, and so raise its levels. A formation energy has the Fermi level at the conduction edge, counts O from ½O₂ and H from ½H₂ at rest, and has Kumagai and Oba's correction for a charge's images. A level (q/q′) is the Fermi level at which those charges tie. Levels are counted from the same method's conduction edge in the perfect cell, with its atoms at rest, so a negative one is in the gap and a positive one in the band. That edge is at Γ, from a 2×2×2 mesh. Electrons that spread over more than a quarter of the atoms are the band's, and give no value. Atoms' shares and charges, lengths and harmonic wavenumbers are r²SCAN's. A free energy adds the ideal gas and three modes for each atom that comes or goes, and no other change in the film's vibrations or edges. To see whether the glass itself had relaxed, each full shell's form was undone, with any missing O put back in the best of up to 25 holes. A form one hop away wasn't, and may include such a gain. It's the end of one of the lowest few hops, and others may end lower. In, Ga and Zn count as bonded to O within 2.65, 2.35 and 2.5 Å, and to H within 2.45, 2.2 and 2.25. A bond to O is broken or made if it passes that by 0.15 Å on both sides. Coordinates are in Å from the O, the vacant site, the H or the middle of two H.", "film's_making": "The film is modelled by 7 cubic, periodic and stoichiometric cells of 156 atoms, with no surface and no hydrogen of their own. A learned potential cooled each from a melt, at 30 K/ps from 1,900 to 700 K, at no pressure. Most compositions were cooled more slowly, but those like this one then tend to crystallise. 1 more of this film's cells was dropped for beginning to crystallise. r²SCAN relaxed the cells to zero pressure, though a cube keeps a shear stress of about 1 GPa, and aged them: it put a vacancy (neutral, and +2) or a proton at each O, or a hydride beside each metal atom, relaxed, undid that and relaxed again, and kept any form that was over 0.04 eV lower with no O–O or metal–metal bond. A wider search can still find lower ones. A sputtered or ALD film isn't made so, and its structure may differ.", "known_errors": "At 34 sites r²SCAN's search was repeated with twice the effort and another seed. Of their 60 forms, 49 kept their energy within 0.05 eV. Seven came out lower, by up to 0.4 eV (about 30% of r²SCAN's gap), and four higher, by up to 0.75. Forms in five compositions were relaxed again in cells eight times as large, in r²SCAN at the lower cutoff and with no new search. Some bare vacancies then gave their electrons to the band, and fell by 0.4 to 1.5 eV (30% of r²SCAN's gap or more), so the small cell can hold forms that a film wouldn't. They were all three neutral ones whose filled level lay within 0.3 eV of the conduction edge, three of 13 from there to 0.7, and seven of nine at +1 within 0.6, but none of 13 deeper forms. With electrons kept at the defect, 39 levels moved by 0.05 eV (root mean square; 4% of that gap), and 81 formation energies by 0.06, but 20 others, in which more than five atoms move over 0.5 Å, by 0.18 (15%). At the same structures, 16 r²SCAN levels differed in VASP by 0.04 eV, and 40 formation energies by 0.07 (root mean squares; 3 and 5% of the gap). From each method's conduction edge, 29 levels lay on average 0.57 eV higher in r²SCAN than in the RPA with G₀W₀'s edge, and 0.40 higher in HSE06 (19 and 14% of G₀W₀'s gap). DD-PBE0's and HISS's differed from the RPA's by 2 and 5% of it (root mean squares), though their gaps are 17% wider. Where the ionised vacancy barely stays at its site, how far it settles depends on the search. ", "lab_check": "We found no measured thermodynamic level or formation energy of this defect in an amorphous film, so those and their trends with composition are unchecked. In crystalline ZnO, each method makes the vacancy deep, with no stable +1 charge, as is observed. Its filled level's depth there was 32% (1.0 eV) less than its absorption peak's energy in HSE06, which misses our bar of 0.8 eV, and 9 to 11% less in DD-PBE0 and HISS. With no bar set, 53 neutral vacancies' filled levels in amorphous InGaZnO₄ were compared with the mean optical depths of states in two sorts of transistor, which were put down to vacancies only by comparison with DFT. On average HSE06's were 17 and 31% too shallow, DD-PBE0's 36 and 13% too deep, and HISS's within 15%. HSE06's gap of amorphous InGaZnO₄ is 21% under measured ones, and DD-PBE0's and HISS's are 8 to 9% over.", "cell": {"atoms": "Ga24 Zn48 O84", "side_Å": 12.45, "film's_density_g/cm³": 5.14}, "site": "cell 2, site 95 (GaZn2), an O that was chosen at random, apart from its cell's others", "that_O_in_the_perfect_film": {"its_metals_(and_how_many_O_each_has)": "Ga at 1.81 Å (4 O), Zn at 1.90 Å (4 O), Zn at 1.95 Å (5 O)", "Bader_charge_e": -1.28, "electron's_potential_energy_over_the_mean_at_O_eV": 0.51, "atoms_within_3.5_Å_xyz": "O 0.00 0.00 0.00; Ga 1.09 -0.01 1.45; Zn -0.46 -1.67 -0.78; Zn 0.71 1.65 -0.76; O 1.88 1.76 0.98; O 0.24 -1.23 -2.68; O -0.61 -1.95 2.20; O 2.33 -1.35 1.34; Ga 1.39 0.23 -2.93; O 0.40 1.75 -2.71; O -1.20 2.21 2.16; O 2.73 0.82 -1.70; O 0.74 0.36 3.22; O -2.26 -2.33 -0.73; O -0.11 3.36 -0.24; Ga -1.72 2.94 0.58"}, "cell's_gap_eV": {"r²SCAN": 1.56, "HSE06": 2.76, "DD-PBE0": 3.97, "HISS": 3.69, "HSE06, relaxed": 2.79}, "calculated_static_permittivity_in_the_correction": 10.6, "charges": [{"charge": "+2", "starting_structures": "28, of which 1 went to another place or bonding", "film's_change": {"furthest_move": "Zn by 1.63 Å", "move_over_0.5_Å": "7 Zn, 1 Ga and 1 O", "bonds_broken": "1 Ga–O and 7 Zn–O", "bonds_made": "1 Ga–O and 5 Zn–O"}, "atoms_within_3.5_Å_xyz": "Zn -0.45 -2.21 -1.05; Zn 1.13 2.14 -0.74; O 0.17 -1.15 -2.53; O 2.09 1.73 0.86; Ga 2.28 0.16 1.71; O -0.59 -1.94 2.06; O -1.17 1.99 2.05; Ga 1.36 0.27 -2.79; O 0.45 1.84 -2.57; O 2.36 -1.61 1.45; O -2.28 -2.37 -0.72; O 2.80 0.90 -1.73; O 1.13 0.50 3.20; Ga -1.70 2.93 0.59; O -0.19 3.46 -0.30", "formation_energy_eV": {"r²SCAN": 3.84, "HSE06": 4.2, "DD-PBE0": 5.23, "HISS": 5.14, "HSE06, relaxed": 4.23}, "of_which_the_images'_correction_in_r²SCAN_eV": 0.43, "a_lower_form_one_hop_away": {"hop": "the vacancy moves", "barrier_in_r²SCAN_eV": 0.46, "formation_energy_eV": {"r²SCAN": 2.78, "HSE06": 3.05, "DD-PBE0": 4.09, "HISS": 3.97, "HSE06, relaxed": 3.07}}}, {"charge": "+1", "starting_structures": "5, of which 2 gave electrons to the conduction band", "trapped_electrons": {"of_the_highest_filled_level": "Ga with 3 O has 27% (and gains 0.49 e), Zn with 3 O has 14% (and gains 0.16 e)", "closest_of_those_metals": "Ga–Zn at 3.05 Å, against 3.18 in the perfect film"}, "film's_change": {"furthest_move": "Zn by 0.41 Å"}, "trapped_electrons'_Kohn–Sham_level_eV": {"r²SCAN": -1.04, "HSE06": -1.73, "DD-PBE0": -2.82, "HISS": -2.36, "HSE06, relaxed": -1.69}, "formation_energy_eV": {"r²SCAN": 4.56, "HSE06": 4.74, "DD-PBE0": 5.34, "HISS": 5.53, "HSE06, relaxed": 4.75}, "of_which_the_images'_correction_in_r²SCAN_eV": 0.16}, {"charge": "0", "starting_structures": "31, of which 5 gave electrons to the conduction band", "trapped_electrons": {"of_the_highest_filled_level": "Zn with 2 O has 19% (and gains 0.47 e), Ga with 3 O has 19% (and gains 0.71 e)", "closest_of_those_metals": "Zn–Ga at 2.49 Å, against 3.18 in the perfect film"}, "film's_change": {"furthest_move": "Zn by 0.48 Å", "bonds_broken": "1 Zn–O"}, "atoms_within_3.5_Å_xyz": "Zn -0.47 -1.23 -0.59; Ga 0.90 -0.13 1.18; Zn 0.90 1.87 -0.81; O 1.81 1.76 0.91; O 0.21 -1.17 -2.56; O 2.35 -1.29 1.22; O -0.65 -2.06 2.22; O 0.69 0.27 3.00; O -2.18 -2.18 -0.64; O 0.45 1.77 -2.68; Ga 1.40 0.23 -2.92; O -1.25 2.16 2.11; O 2.75 0.80 -1.70; O -0.18 3.39 -0.28; Ga -1.76 2.94 0.55", "trapped_electrons'_Kohn–Sham_level_eV": {"r²SCAN": -1.21, "HSE06": -1.99, "DD-PBE0": -3.08, "HISS": -2.61, "HSE06, relaxed": -2.02}, "formation_energy_eV": {"r²SCAN": 3.84, "HSE06": 3.65, "DD-PBE0": 3.73, "HISS": 4.0, "HSE06, relaxed": 3.65}, "a_lower_form_one_hop_away": {"hop": "the vacancy moves", "barrier_in_r²SCAN_eV": 2.14, "formation_energy_eV": {"r²SCAN": 3.65, "HSE06": 3.46, "DD-PBE0": 3.55, "HISS": 3.84, "HSE06, relaxed": 3.46}}}], "level_(+2/0)_from_the_conduction_edge_eV": {"r²SCAN": 0.0, "HSE06": -0.27, "DD-PBE0": -0.75, "HISS": -0.57, "HSE06, relaxed": -0.29}, "that_level_with_the_lower_forms_one_hop_away_eV": {"r²SCAN": 0.43, "HSE06": 0.21, "DD-PBE0": -0.27, "HISS": -0.07, "HSE06, relaxed": 0.19}, "stable_charge_at_the_conduction_edge,_before_any_hop": {"r²SCAN": "0", "HSE06": "0", "DD-PBE0": "0", "HISS": "0", "HSE06, relaxed": "0"}, "those_methods_agree_on_it": true, "levels_with_every_charge_at_the_chosen_site_eV": {"(+2/+1)": {"r²SCAN": 0.72, "HSE06": 0.54, "DD-PBE0": 0.11, "HISS": 0.39, "HSE06, relaxed": 0.52}, "(+1/0)": {"r²SCAN": -0.72, "HSE06": -1.09, "DD-PBE0": -1.61, "HISS": -1.53, "HSE06, relaxed": -1.1}}, "correlation_energy_U_there,_the_second_electron's_level_less_the_first's_eV": {"r²SCAN": -1.44, "HSE06": -1.63, "DD-PBE0": -1.71, "HISS": -1.92, "HSE06, relaxed": -1.62}, "notes": ["At charge +2, the film doesn't go back once the defect is undone, but in r²SCAN stays 0.23 eV over where it began.", "In r²SCAN, HSE06 and relaxed HSE06, the other charge is the stable one after that hop."], "note_on_the_runs": "A run of rough relaxations has up to four, with the time of all and the steps of the longest.", "run_times": ["rough r²SCAN relaxations of a search, in our DFT code, 37 runs (155 to 156 atoms): 60 to 3,621 s each on 4 vCPUs (AMD EPYC, Intel Xeon).", "relaxations with a learned potential, and not DFT, 2 runs (155 atoms): 5 to 6 s each on one shared H100.", "r²SCAN relaxation and single point, in our DFT code, 5 runs (155 to 156 atoms): 128 to 523 s each on 8 vCPUs (AMD EPYC, Intel Xeon).", "single points in HSE06, DD-PBE0, HISS, with the search for lower states, in our DFT code, 3 runs (155 atoms): 37 to 131 s each on one H100.", "HSE06 relaxation and single point, in our DFT code, 3 runs (155 atoms): 20 to 55 s each on one H100.", "the molecule O₂ in each method, in our DFT code (2 atoms): 43 s on one H200.", "r²SCAN force constants by finite differences, in our DFT code (156 atoms): 146 s on 8 vCPUs (AMD EPYC).", "single points in HSE06, DD-PBE0, HISS, with the search for lower states, in our DFT code (156 atoms): 1,598 s on 16 vCPUs (Intel Xeon).", "HSE06 relaxation and single point, in our DFT code (156 atoms): 1,850 s on 16 vCPUs (Intel Xeon).", "single points in r²SCAN, HSE06, DD-PBE0, HISS, with the search for lower states, in our DFT code (156 atoms): 100 s on one H100.", "single points in HSE06, with the search for lower states, in our DFT code (156 atoms): 37 s on one H100."]}